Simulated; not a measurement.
{"formula": "CoNi14Ru", "space_group": "Amm2", "property": "Mössbauer parameters", "of": {"nucleus": "99Ru"}, "method": {"name": "r²SCAN", "program": "dft", "known_error": "In our tests its isomer shifts missed 11 measured ones by 0.06 mm/s on average, of a range of 1.9."}, "notes": ["The parameters are for atoms at rest. Velocities are for the γ ray of 89.4 keV. The coupling is eQVzz, for the excited level's tabulated quadrupole moment Q of +231 mb (Stone, IAEA, INDC(NDS)-0833, 2021).", "The hyperfine field rests on the calculated magnetic order, leaves out its orbital and dipolar parts, which can be as large, and isn't given as a value. In our tests on two oxides, with parallel spins, it was 0.9 and 2.9 times the measured one.", "The isomer shift is against Ru metal, from the density at the nucleus by a straight line that is fitted to the measured shifts of 11 sites. Four of those are complex ions, which we calculated in salts of our own choice. We haven't compared this nucleus's calculated couplings with measured ones.", "The gradients are those of the magnetic state, whose order, uneven filling of the orbitals or slight distortion can give a site a gradient or an asymmetry that the structure's symmetry forbids.", "Where the asymmetry is near 1, the signs and Vzz's axis say little.", "The remaining notes are on the crystal's structure and ground state.", "r²SCAN puts the magnetic metals Cr, Fe and Co too low in energy beside many of their compounds, so one that has been made can seem unstable, most of all where that element is among its competing phases.", "r²SCAN can give a metal moments that are too large, or that the real one lacks, and can choose the wrong order."], "caution": "Some of these results are doubtful; see the notes after them.", "structure": {"cell": {"a": 8.11, "b": 4.957, "c": 8.61}, "sites": [["Co", "2a", 0, 0, 0], ["Ni", "2b", 0.5, 0, 0.1684], ["Ni", "2b", 0.5, 0, 0.6694], ["Ni", "4c", 0.2489, 0, 0.836], ["Ni", "4c", 0.2531, 0, 0.3345], ["Ni", "4d", 0, 0.2485, 0.2491], ["Ni", "4e", 0.5, 0.2495, 0.9179], ["Ni", "8f", 0.2522, 0.2476, 0.0857], ["Ru", "2a", 0, 0, 0.4995]], "relaxed_in": "r²SCAN", "starting_structure": "a calculated one from the Alexandria database"}, "values": {"sites": {"Ru": {"isomer_shift_mm_per_s": 0.05, "quadrupole_coupling_mm_per_s": 0.04, "Vzz_1e21_V_per_m2": 0.48, "asymmetry": 0.98, "contact_hyperfine_field_T": null}}}, "ground_state": {"method": "r²SCAN", "program": "dft", "energy_above_hull_meV_per_atom": 48, "magnetic_order": "ferromagnetic"}, "notes_on_the_results": {"notes": ["At Ru, a coarser mesh of k-points changes the quadrupole coupling by 0.01 mm/s.", "At Ru the asymmetry is so near 1 that the quadrupole coupling and Vzz have no sign.", "At Ru the calculation gives a contact hyperfine field of −40.0 T, counted as positive along the crystal's net spin moment.", "By Löwdin's projections, Ru's d orbitals hold 7.49 electrons, and dxy + dx²−y² − (dxz + dyz)/2 − dz² is −0.02, with z along the axis of Vzz. These counts move charge from anions to cations, so they compare only between sites with like neighbours, and to about 0.03 electron. A positive imbalance makes Vzz more positive, but uneven p orbitals, which aren't counted, often outweigh it.", "The remaining notes are on the crystal's structure and ground state.", "The ground state leaves out spin–orbit coupling, which is strong on Ru, and can change or remove the moments, and with them the order and any gap."]}, "run_times": {"this_property": ["r²SCAN single point with electric field gradients, 2 runs (16 atoms, spin-polarised): 2.8 min (480 k-points) and 8.3 min (1,080 k-points) on 16 vCPUs (Intel Xeon).", "r²SCAN single point (16 atoms, 1,296 k-points, spin-polarised): 11 min on 16 vCPUs (Intel Xeon).", "Together these used 6.0 vCPU-hours."]}}